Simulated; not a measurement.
{"formula": "PSe", "space_group": "C2/m", "property": "electric field gradients and quadrupole couplings", "method": {"name": "r²SCAN+rVV10", "program": "dft", "known_error": "In our tests on 74 crystals, 83 quadrupole couplings of various elements lay typically 10% from the measured ones, and within 25% four times in five, though small ones can be far off."}, "notes": ["The gradients are for atoms at rest. Vzz is the tensor's principal value of largest size."], "caution": "The crystal's structure or ground state is in some doubt; see the notes after the results.", "values": {"sites": {"P": {"Vzz_1e21_V_per_m2": -10.2, "asymmetry": 0.36, "Vzz_axis": "at 36° to its shortest bond (to P)"}, "Se": {"Vzz_1e21_V_per_m2": -47.6, "asymmetry": 0.33}}}, "structure": {"cell": {"a": 12.809, "b": 3.363, "c": 4.736, "beta": 99.93}, "sites": [["P", "4i", 0.078, 0, 0.4264], ["Se", "4i", 0.3535, 0, 0.2607]], "relaxed_in": "r²SCAN+rVV10", "starting_structure": "a calculated one from the Alexandria database"}, "ground_state": {"method": "r²SCAN+rVV10", "program": "dft", "energy_above_hull_meV_per_atom": 61, "magnetic_order": "none"}, "notes_on_the_results": {"notes": ["By Löwdin's projections, P's p orbital along the axis of Vzz holds 1.26 electrons, and the two across it 0.89 each on average. These counts move charge from anions to cations, so they compare only between sites with like neighbours, and to about 0.03 electron. In our tests such counts followed large changes of a gradient, but not always those of about 10%.", "The remaining notes are on the crystal's structure and ground state.", "The crystal lies 61 meV per atom above another structure of this formula, one from the Materials Project in space group P2_1/c.", "At its size, the gap in r²SCAN+rVV10 is typically 20 to 40% too narrow, by our tests, and can be under half the real one."]}, "run_times": {"this_property": ["r²SCAN+rVV10 single point with electric field gradients (4 atoms, 405 k-points): 15 s on 4 vCPUs (Intel Xeon).", "r²SCAN+rVV10 single point (4 atoms, 405 k-points): 19 s on 4 vCPUs (Intel Xeon).", "Together these used 2.3 vCPU-minutes."]}}